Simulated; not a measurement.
{"formula": "Hg2ZnS3", "space_group": "Cmc2_1", "property": "Seebeck coefficient against doping and temperature", "of": {"carriers": "electrons"}, "method": {"name": "Boltzmann equation at a constant relaxation time, on HSE06's bands with spin–orbit coupling, as our own script fitted them to its levels and r²SCAN's", "program": "The DFT code and BoltzTraP2 26.3.1", "known_error": "In our tests on 16 doped crystals with gaps under 1 eV in r²SCAN, it missed 66 measured coefficients by 20 μV/K in the median, and nine in ten by under 70."}, "notes": ["BoltzTraP2 interpolated the bands from 118 k-points that symmetry leaves distinct, and misses further points near the edges by about 2 meV.", "Each mass is that of one parabolic band with as many electrons and the same conductivity or Seebeck coefficient.", "The values without an axis are for grains of all orientations side by side.", "While one sign of carrier conducts, the coefficient depends on how the relaxation time changes with energy, and not on its length. The second set of values has scattering in proportion to the density of states, which in doped crystals missed measurements by more, nearly always falling short, and sometimes had the wrong sign.", "The highest power factor is sought among the dopings of 10¹⁷ to 10²¹ per cm³ that give the coefficient the carriers' own sign, and leave the Fermi level within 0.5 eV of the gap.", "Doping only moves the Fermi level in the static crystal's bands, which is crude at 10²¹ per cm³. Phonon drag and polarons are left out, and whether the crystal can be so doped or so heated isn't calculated."], "caution": "Some of these results are doubtful; see the notes after them.", "values": {"net_doping_per_cm3": [1e+18, 1e+19, 1e+20, 1e+21], "seebeck_coefficient_microvolt_per_K": {"300 K": [-227, -78, -22, null], "600 K": [-317, -141, -44, null], "900 K": [-374, -189, -66, null]}, "seebeck_coefficient_with_scattering_by_density_of_states_microvolt_per_K": {"300 K": [-177, -44, -5, null], "600 K": [-260, -90, -10, null], "900 K": [-311, -130, -19, null]}, "seebeck_coefficient_by_axis_microvolt_per_K": {"a": {"300 K": [-227, -78, -22, null], "600 K": [-316, -141, -44, null], "900 K": [-373, -189, -66, null]}, "b": {"300 K": [-227, -78, -22, null], "600 K": [-316, -141, -44, null], "900 K": [-374, -189, -66, null]}, "c": {"300 K": [-228, -79, -22, null], "600 K": [-318, -142, -45, null], "900 K": [-375, -190, -67, null]}}, "conductivity_over_relaxation_time_1e18_per_ohm_m_s": {"300 K": [0.22, 2.0, 13, null], "600 K": [0.2, 1.9, 13, null], "900 K": [0.18, 1.7, 13, null]}, "conductivity_over_relaxation_time_by_axis_1e18_per_ohm_m_s": {"a": {"300 K": [0.22, 1.9, 13, null], "600 K": [0.2, 1.8, 13, null], "900 K": [0.18, 1.7, 12, null]}, "b": {"300 K": [0.22, 1.9, 13, null], "600 K": [0.2, 1.8, 13, null], "900 K": [0.18, 1.7, 12, null]}, "c": {"300 K": [0.22, 2.0, 14, null], "600 K": [0.21, 1.9, 13, null], "900 K": [0.19, 1.8, 13, null]}}, "undoped_seebeck_coefficient_microvolt_per_K": {"900 K": -519}, "undoped_seebeck_coefficient_with_scattering_by_density_of_states_microvolt_per_K": {"900 K": -686}, "undoped_seebeck_coefficient_by_axis_microvolt_per_K": {"a": {"900 K": -499}, "b": {"900 K": -501}, "c": {"900 K": -556}}, "undoped_conductivity_over_relaxation_time_1e18_per_ohm_m_s": {"900 K": 0.0025}, "undoped_conductivity_over_relaxation_time_by_axis_1e18_per_ohm_m_s": {"a": {"900 K": 0.0025}, "b": {"900 K": 0.0025}, "c": {"900 K": 0.0025}}, "undoped_carriers_of_each_sign_per_cm3": {"900 K": 1.2e+16}, "fermi_level_above_the_conduction_band_bottom_eV": {"300 K": [0.01, 0.13, 0.48, null], "600 K": [-0.05, 0.11, 0.47, null], "900 K": [-0.14, 0.07, 0.46, null]}, "conductivity_mass_in_electron_masses": {"300 K": [0.13, 0.14, 0.21, null], "600 K": [0.14, 0.15, 0.22, null], "900 K": [0.15, 0.16, 0.22, null]}, "seebeck_mass_in_electron_masses": {"300 K": [0.12, 0.13, 0.16, null], "600 K": [0.13, 0.13, 0.16, null], "900 K": [0.13, 0.14, 0.16, null]}, "highest_power_factor_over_relaxation_time_1e10_W_per_m_K2_s": {"300 K": 1.4, "600 K": 3.7, "900 K": 6.7}, "doping_at_that_power_factor_per_cm3": {"300 K": 4e+18, "600 K": 1e+19, "900 K": 2e+19}, "seebeck_coefficient_at_that_power_factor_microvolt_per_K": {"300 K": -132, "600 K": -136, "900 K": -136}, "gap_of_these_bands_eV": 1.25}, "structure": {"cell": {"a": 12.163, "b": 7.035, "c": 6.626}, "sites": [["Hg", "8b", 0.1621, 0.1712, 0], ["Zn", "4a", 0, 0.3397, 0.4985], ["S", "4a", 0, 0.3579, 0.8524], ["S", "8b", 0.1558, 0.1774, 0.3876]], "relaxed_in": "r²SCAN", "starting_structure": "a calculated one from the Alexandria database"}, "ground_state": {"method": "r²SCAN", "program": "dft", "energy_above_hull_meV_per_atom": 27, "magnetic_order": "none"}, "notes_on_the_results": {"notes": ["The bands are r²SCAN's, corrected by a fit to HSE06's own levels at 38 k-points. Near the edges the fit misses a point that is left out of it by about 4 meV, on average.", "The bands have a gap of 1.25 eV, against a gap of 0.62 eV in r²SCAN with spin–orbit coupling.", "Within 0.3 eV of their bottom, the conduction bands have minima at Γ (one valley).", "The undoped values hang on the gap, and the coefficient above all on the assumption that electrons and holes have the same relaxation time. At 900 K they hold only for a perfect crystal, since a real one's defects can outnumber so few carriers. At 300 and 600 K the gap is too wide for the sums to give them.", "A null Seebeck coefficient at one doping is where the Fermi level would lie over 0.5 eV beyond the gap, which wasn't calculated.", "The remaining notes are on the crystal's structure and ground state.", "Without spin–orbit coupling, a narrow gap in r²SCAN of a compound of Sb, Te, Hg or Tl can be too wide as well as too narrow."]}, "run_times": {"this_property": ["r²SCAN+SOC single point with band energies, 5 runs (12 atoms, 72 k-points): from 20 s (bands at 8 k-points) to 42 s (bands at 55 k-points) on 16 vCPUs (AMD EPYC), summing to 2.8 min.", "Gaussian-process model of a hybrid's correction to the bands, 3 runs: 1 to 2 s each on 4 vCPUs (AMD EPYC), summing to 4 s.", "HSE06+SOC single point with band energies, 4 runs (12 atoms, 3×3×3 k-mesh, light settings): from 92 s (bands at 6 k-points) to 3.0 min (bands at 9 k-points) on 32 vCPUs (AMD EPYC), summing to 8.4 min.", "BoltzTraP2, band interpolation and Boltzmann transport (12 atoms, 12 bands, 118 irreducible k-points): 11 s on 4 vCPUs (AMD EPYC).", "BoltzTraP2, band interpolation and search for valleys (12 atoms, 12 bands, 118 irreducible k-points): 8 s on 4 vCPUs (AMD EPYC).", "Together these used 5.3 vCPU-hours."]}}